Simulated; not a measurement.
{"material": "amorphous Ta₀.₇La₀.₃O₁.₆N₀.₄ on GaN", "family": "amorphous insulators on GaN and silicon carbide", "design": {"channel": "GaN", "host": "Ta", "guest": "La", "share": 0.3, "nitrogen": 0.2}, "what": "one periodic stack of amorphous Ta₀.₇La₀.₃O₁.₆N₀.₄ and GaN(0001), with two interfaces", "formula": "Ga120La10Ta23H18N135O59", "method": "Quenched from the melt with the learned potential PET-MAD, and partly relaxed in r²SCAN with the channel's inner planes held. The barriers use this stack's line-up, HSE06 edges for the channel, and dielectric-dependent PBE0 edges for the vibrating glass. The channel is two mirrored halves, whose backs are capped with hydrogen and face each other across a gap.", "check_against_measurements": {"summary": "Barriers for holes were compared with 18 photoemission values from three groups, mostly of simple oxides on GaN. A change of insulator within one group's values was 0.63 eV off, against 1.03 eV for predicting no change, but among the metal oxides alone it was hardly better than predicting no change. Barriers for electrons failed the same check (1.6 eV off, no better than no change), and oxynitrides, the interface's own dipole and the other properties are unchecked.", "properties": {"barrier for holes": {"bar": "missed, with an error in a change of 0.63 eV, where 0.5 was allowed and predicting no change gives 1.03", "least_change_taken_as_resolved": "0.65 eV"}}, "failed": {"barrier for electrons": "an error in a change of 1.63 eV, against a bar of 0.50 and 1.60 for predicting no change"}}, "known_limit": "Against 12 measured cases on GaN and SiC, ten of this method's conduction edges were within about 0.8 eV, as often high as low. MgO's was about 3 eV too low, and that of an oxide of Al and Ti 1.5 eV too high. So a change in the barrier for electrons between insulators was no better than predicting none.", "caveats": ["By our own rule, a cell is partly crystallised if its cations' strongest Bragg peak is over half a perfect crystal's. Glassy ones have 0.15 to 0.4 of it, and some lie between.", "The hybrid's gaps of these glasses can miss those of real films by about 2 eV either way. Silica's is 9.9 eV against a measured 8.9 (Afanas'ev and Stesmans, 2000), and MgO's barriers on GaN are 2.3 eV for holes and 0.1 for electrons, against a measured 1.2 and 2.8 (Supardan and colleagues, 2019)."], "against_photoemission": "This very pair wasn't compared. In the check's Ta₂O₅ on GaN, the insulator's conduction edge over the channel's valence edge is 0.78 eV above one group's measured value, and the barrier for holes is 0.44 eV above one group's measured value. Nitrogen moves the valence edge, and this design may miss by another amount.", "quench_ps": 13.8, "partly_crystallised": false, "strongest_bragg_peak_of_the_cations": 0.266, "barriers_ev": {"electrons": 0.937, "holes": 0.156}, "r2scan_gap_at_one_k_point_ev": 2.259, "largest_force_left_ev_angstrom": 0.194, "structure_from_learned_potential": {"lattice_angstrom": [[9.567, 5.524, 0.0], [-9.567, 5.524, 0.0], [0.0, 0.0, 45.748]], "sites_fractional": [["Ga", 0.0092, 0.5234, 0.614], ["Ga", 0.1584, 0.8188, 0.6134], ["Ga", 0.0032, 0.0036, 0.6133], ["Ga", 0.1717, 0.3404, 0.6118], ["Ga", 0.3344, 0.6697, 0.6148], ["Ga", 0.3294, 0.1627, 0.6118], ["Ga", 0.5063, 0.4996, 0.6131], ["Ga", 0.6729, 0.835, 0.615], ["Ga", 0.5059, 0.9948, 0.612], ["Ga", 0.6562, 0.323, 0.6152], ["Ga", 0.8467, 0.6681, 0.6109], ["Ga", 0.8373, 0.1746, 0.6107], ["N", 0.1769, 0.6685, 0.5961], ["N", 0.3311, 0.9918, 0.6008], ["N", 0.1667, 0.1702, 0.5984], ["N", 0.3416, 0.5057, 0.6004], ["N", 0.505, 0.829, 0.5995], ["N", 0.4976, 0.3297, 0.5989], ["N", 0.6757, 0.6686, 0.6007], ["N", 0.837, 0.0047, 0.599], ["N", 0.6668, 0.1664, 0.5985], ["N", 0.8263, 0.4915, 0.6006], ["N", 0.0031, 0.8394, 0.5984], ["N", 0.0057, 0.3475, 0.6009], ["Ga", 0.1683, 0.6669, 0.5552], ["Ga", 0.3328, 0.998, 0.557], ["Ga", 0.1665, 0.167, 0.556], ["Ga", 0.335, 0.502, 0.557], ["Ga", 0.5003, 0.8319, 0.5568], ["Ga", 0.5002, 0.333, 0.5564], ["Ga", 0.6677, 0.6674, 0.5569], ["Ga", 0.8336, 0.9999, 0.5565], ["Ga", 0.6664, 0.1669, 0.556], ["Ga", 0.832, 0.4977, 0.5568], ["Ga", 0.0009, 0.8349, 0.5558], ["Ga", 0.0014, 0.3363, 0.5569], ["N", 0.0, 0.5, 0.5426], ["N", 0.1667, 0.8333, 0.5426], ["N", 0.0, 0.0, 0.5426], ["N", 0.1667, 0.3333, 0.5426], ["N", 0.3333, 0.6667, 0.5426], ["N", 0.3333, 0.1667, 0.5426], ["N", 0.5, 0.5, 0.5426], ["N", 0.6667, 0.8333, 0.5426], ["N", 0.5, 0.0, 0.5426], ["N", 0.6667, 0.3333, 0.5426], ["N", 0.8333, 0.6667, 0.5426], ["N", 0.8333, 0.1667, 0.5426], ["Ga", 0.0, 0.5, 0.4998], ["Ga", 0.1667, 0.8333, 0.4998], ["Ga", 0.0, 0.0, 0.4998], ["Ga", 0.1667, 0.3333, 0.4998], ["Ga", 0.3333, 0.6667, 0.4998], ["Ga", 0.3333, 0.1667, 0.4998], ["Ga", 0.5, 0.5, 0.4998], ["Ga", 0.6667, 0.8333, 0.4998], ["Ga", 0.5, 0.0, 0.4998], ["Ga", 0.6667, 0.3333, 0.4998], ["Ga", 0.8333, 0.6667, 0.4998], ["Ga", 0.8333, 0.1667, 0.4998], ["N", 0.1667, 0.6667, 0.4858], ["N", 0.3333, 1.0, 0.4858], ["N", 0.1667, 0.1667, 0.4858], ["N", 0.3333, 0.5, 0.4858], ["N", 0.5, 0.8333, 0.4858], ["N", 0.5, 0.3333, 0.4858], ["N", 0.6667, 0.6667, 0.4858], ["N", 0.8333, 1.0, 0.4858], ["N", 0.6667, 0.1667, 0.4858], ["N", 0.8333, 0.5, 0.4858], ["N", 0.0, 0.8333, 0.4858], ["N", 1.0, 0.3333, 0.4858], ["Ga", 0.1667, 0.6667, 0.443], ["Ga", 0.3333, 1.0, 0.443], ["Ga", 0.1667, 0.1667, 0.443], ["Ga", 0.3333, 0.5, 0.443], ["Ga", 0.5, 0.8333, 0.443], ["Ga", 0.5, 0.3333, 0.443], ["Ga", 0.6667, 0.6667, 0.443], ["Ga", 0.8333, 1.0, 0.443], ["Ga", 0.6667, 0.1667, 0.443], ["Ga", 0.8333, 0.5, 0.443], ["Ga", 0.0, 0.8333, 0.443], ["Ga", 1.0, 0.3333, 0.443], ["N", 0.0, 0.5, 0.429], ["N", 0.1667, 0.8333, 0.429], ["N", 0.0, 0.0, 0.429], ["N", 0.1667, 0.3333, 0.429], ["N", 0.3333, 0.6667, 0.429], ["N", 0.3333, 0.1667, 0.429], ["N", 0.5, 0.5, 0.429], ["N", 0.6667, 0.8333, 0.429], ["N", 0.5, 0.0, 0.429], ["N", 0.6667, 0.3333, 0.429], ["N", 0.8333, 0.6667, 0.429], ["N", 0.8333, 0.1667, 0.429], ["Ga", 0.0, 0.5, 0.3862], ["Ga", 0.1667, 0.8333, 0.3862], ["Ga", 0.0, 0.0, 0.3862], ["Ga", 0.1667, 0.3333, 0.3862], ["Ga", 0.3333, 0.6667, 0.3862], ["Ga", 0.3333, 0.1667, 0.3862], ["Ga", 0.5, 0.5, 0.3862], ["Ga", 0.6667, 0.8333, 0.3862], ["Ga", 0.5, 0.0, 0.3862], ["Ga", 0.6667, 0.3333, 0.3862], ["Ga", 0.8333, 0.6667, 0.3862], ["Ga", 0.8333, 0.1667, 0.3862], ["N", 0.1667, 0.6667, 0.3722], ["N", 0.3333, 1.0, 0.3722], ["N", 0.1667, 0.1667, 0.3722], ["N", 0.3333, 0.5, 0.3722], ["N", 0.5, 0.8333, 0.3722], ["N", 0.5, 0.3333, 0.3722], ["N", 0.6667, 0.6667, 0.3722], ["N", 0.8333, 1.0, 0.3722], ["N", 0.6667, 0.1667, 0.3722], ["N", 0.8333, 0.5, 0.3722], ["N", 0.0, 0.8333, 0.3722], ["N", 1.0, 0.3333, 0.3722], ["H", 0.3333, 1.0, 0.3499], ["H", 0.1667, 0.1667, 0.3499], ["H", 0.3333, 0.5, 0.3499], ["H", 0.5, 0.8333, 0.3499], ["H", 0.6667, 0.6667, 0.3499], ["H", 0.6667, 0.1667, 0.3499], ["H", 0.8333, 0.5, 0.3499], ["H", 0.0, 0.8333, 0.3499], ["H", 1.0, 0.3333, 0.3499], ["Ga", 0.9975, 0.4982, 0.002], ["Ga", 0.1631, 0.8316, 0.0008], ["Ga", 0.995, 0.999, 0.9997], ["Ga", 0.1612, 0.3324, 0.0004], ["Ga", 0.3263, 0.6617, 0.0046], ["Ga", 0.3301, 0.1642, 0.9996], ["Ga", 0.4966, 0.4995, 0.0013], ["Ga", 0.6643, 0.8307, 0.0031], ["Ga", 0.4956, 0.9935, 0.999], ["Ga", 0.6628, 0.3339, 0.0006], ["Ga", 0.8295, 0.6605, 0.9989], ["Ga", 0.8319, 0.1658, 0.0007], ["N", 0.1609, 0.6662, 0.0159], ["N", 0.3321, 0.9997, 0.0133], ["N", 0.1636, 0.1649, 0.0127], ["N", 0.3291, 0.4956, 0.0152], ["N", 0.4965, 0.8304, 0.015], ["N", 0.4939, 0.3303, 0.0144], ["N", 0.6646, 0.6617, 0.0148], ["N", 0.8316, 0.0005, 0.0151], ["N", 0.6609, 0.1634, 0.0124], ["N", 0.8296, 0.4972, 0.0147], ["N", 0.9961, 0.8316, 0.0134], ["N", 0.9974, 0.3321, 0.0153], ["Ga", 0.1653, 0.6667, 0.0578], ["Ga", 0.3335, 0.0003, 0.0564], ["Ga", 0.1664, 0.1663, 0.0563], ["Ga", 0.333, 0.4987, 0.0575], ["Ga", 0.5001, 0.8339, 0.0575], ["Ga", 0.4991, 0.3328, 0.0568], ["Ga", 0.6669, 0.6655, 0.0571], ["Ga", 0.834, 0.0007, 0.0572], ["Ga", 0.6659, 0.1662, 0.0562], ["Ga", 0.8329, 0.5001, 0.057], ["Ga", 0.9992, 0.8329, 0.0563], ["Ga", 0.0, 0.3332, 0.0573], ["N", 0.0, 0.5, 0.0708], ["N", 0.1667, 0.8333, 0.0708], ["N", 0.0, 0.0, 0.0708], ["N", 0.1667, 0.3333, 0.0708], ["N", 0.3333, 0.6667, 0.0708], ["N", 0.3333, 0.1667, 0.0708], ["N", 0.5, 0.5, 0.0708], ["N", 0.6667, 0.8333, 0.0708], ["N", 0.5, 0.0, 0.0708], ["N", 0.6667, 0.3333, 0.0708], ["N", 0.8333, 0.6667, 0.0708], ["N", 0.8333, 0.1667, 0.0708], ["Ga", 0.0, 0.5, 0.1135], ["Ga", 0.1667, 0.8333, 0.1135], ["Ga", 0.0, 0.0, 0.1135], ["Ga", 0.1667, 0.3333, 0.1135], ["Ga", 0.3333, 0.6667, 0.1135], ["Ga", 0.3333, 0.1667, 0.1135], ["Ga", 0.5, 0.5, 0.1135], ["Ga", 0.6667, 0.8333, 0.1135], ["Ga", 0.5, 0.0, 0.1135], ["Ga", 0.6667, 0.3333, 0.1135], ["Ga", 0.8333, 0.6667, 0.1135], ["Ga", 0.8333, 0.1667, 0.1135], ["N", 0.1667, 0.6667, 0.1275], ["N", 0.3333, 1.0, 0.1275], ["N", 0.1667, 0.1667, 0.1275], ["N", 0.3333, 0.5, 0.1275], ["N", 0.5, 0.8333, 0.1275], ["N", 0.5, 0.3333, 0.1275], ["N", 0.6667, 0.6667, 0.1275], ["N", 0.8333, 1.0, 0.1275], ["N", 0.6667, 0.1667, 0.1275], ["N", 0.8333, 0.5, 0.1275], ["N", 0.0, 0.8333, 0.1275], ["N", 1.0, 0.3333, 0.1275], ["Ga", 0.1667, 0.6667, 0.1703], ["Ga", 0.3333, 1.0, 0.1703], ["Ga", 0.1667, 0.1667, 0.1703], ["Ga", 0.3333, 0.5, 0.1703], ["Ga", 0.5, 0.8333, 0.1703], ["Ga", 0.5, 0.3333, 0.1703], ["Ga", 0.6667, 0.6667, 0.1703], ["Ga", 0.8333, 1.0, 0.1703], ["Ga", 0.6667, 0.1667, 0.1703], ["Ga", 0.8333, 0.5, 0.1703], ["Ga", 0.0, 0.8333, 0.1703], ["Ga", 1.0, 0.3333, 0.1703], ["N", 0.0, 0.5, 0.1843], ["N", 0.1667, 0.8333, 0.1843], ["N", 0.0, 0.0, 0.1843], ["N", 0.1667, 0.3333, 0.1843], ["N", 0.3333, 0.6667, 0.1843], ["N", 0.3333, 0.1667, 0.1843], ["N", 0.5, 0.5, 0.1843], ["N", 0.6667, 0.8333, 0.1843], ["N", 0.5, 0.0, 0.1843], ["N", 0.6667, 0.3333, 0.1843], ["N", 0.8333, 0.6667, 0.1843], ["N", 0.8333, 0.1667, 0.1843], ["Ga", 0.0, 0.5, 0.2271], ["Ga", 0.1667, 0.8333, 0.2271], ["Ga", 0.0, 0.0, 0.2271], ["Ga", 0.1667, 0.3333, 0.2271], ["Ga", 0.3333, 0.6667, 0.2271], ["Ga", 0.3333, 0.1667, 0.2271], ["Ga", 0.5, 0.5, 0.2271], ["Ga", 0.6667, 0.8333, 0.2271], ["Ga", 0.5, 0.0, 0.2271], ["Ga", 0.6667, 0.3333, 0.2271], ["Ga", 0.8333, 0.6667, 0.2271], ["Ga", 0.8333, 0.1667, 0.2271], ["N", 0.1667, 0.6667, 0.2411], ["N", 0.3333, 1.0, 0.2411], ["N", 0.1667, 0.1667, 0.2411], ["N", 0.3333, 0.5, 0.2411], ["N", 0.5, 0.8333, 0.2411], ["N", 0.5, 0.3333, 0.2411], ["N", 0.6667, 0.6667, 0.2411], ["N", 0.8333, 1.0, 0.2411], ["N", 0.6667, 0.1667, 0.2411], ["N", 0.8333, 0.5, 0.2411], ["N", 0.0, 0.8333, 0.2411], ["N", 1.0, 0.3333, 0.2411], ["H", 0.3333, 1.0, 0.2634], ["H", 0.1667, 0.1667, 0.2634], ["H", 0.3333, 0.5, 0.2634], ["H", 0.5, 0.8333, 0.2634], ["H", 0.6667, 0.6667, 0.2634], ["H", 0.6667, 0.1667, 0.2634], ["H", 0.8333, 0.5, 0.2634], ["H", 0.0, 0.8333, 0.2634], ["H", 1.0, 0.3333, 0.2634], ["O", 0.2994, 0.6034, 0.864], ["Ta", 0.1502, 0.699, 0.6794], ["Ta", 0.6238, 0.7727, 0.7861], ["O", 0.9872, 0.8599, 0.9106], ["Ta", 0.3054, 0.9481, 0.7886], ["O", 0.8466, 0.1829, 0.6518], ["O", 0.245, 0.2278, 0.7628], ["O", 0.4248, 0.68, 0.9205], ["N", 0.0132, 0.0243, 0.6552], ["Ta", 0.8551, 0.7751, 0.879], ["N", 0.6013, 0.5812, 0.7886], ["O", 0.5928, 0.8712, 0.8197], ["O", 0.4957, 0.1513, 0.7091], ["O", 0.9829, 0.4896, 0.962], ["Ta", 0.318, 0.9449, 0.8644], ["Ta", 0.8256, 0.8208, 0.9418], ["O", 0.6907, 0.8813, 0.754], ["Ta", 0.4385, 0.0929, 0.6711], ["O", 0.9898, 0.4587, 0.8643], ["O", 0.0366, 0.4962, 0.6876], ["N", 0.3475, 0.2985, 0.7046], ["La", 0.7558, 0.4346, 0.7605], ["O", 0.9837, 0.1968, 0.9056], ["Ta", 0.0567, 0.8381, 0.7433], ["O", 0.7517, 0.0368, 0.7041], ["O", 0.5433, 0.293, 0.9042], ["O", 0.6881, 0.8265, 0.9641], ["O", 0.0482, 0.1865, 0.7026], ["O", 0.9666, 0.9356, 0.7395], ["La", 0.0216, 0.3021, 0.8323], ["O", 0.1481, 0.1707, 0.8314], ["Ta", 0.5762, 0.0386, 0.8218], ["O", 0.3065, 0.6808, 0.6547], ["O", 0.9422, 0.9552, 0.8583], ["O", 0.8248, 0.2946, 0.7389], ["O", 0.1896, 0.8283, 0.9609], ["La", 0.5029, 0.8205, 0.6908], ["O", 0.8234, 0.5877, 0.8938], ["O", 0.0894, 0.6624, 0.9153], ["N", 0.1648, 0.7673, 0.8517], ["O", 0.742, 0.2031, 0.8298], ["Ta", 0.4853, 0.3294, 0.9385], ["La", 0.2148, 0.4624, 0.709], ["N", 0.8339, 0.6584, 0.9569], ["Ta", 0.3169, 0.7966, 0.9408], ["O", 0.9364, 0.1054, 0.7986], ["Ta", 0.1748, 0.1858, 0.6722], ["Ta", 0.312, 0.4978, 0.9348], ["O", 0.2792, 0.6905, 0.7103], ["O", 0.1539, 0.4734, 0.9135], ["O", 0.1431, 0.4569, 0.7559], ["O", 0.0479, 0.7513, 0.7075], ["Ta", 0.966, 0.3127, 0.9328], ["O", 0.0569, 0.5183, 0.8088], ["Ta", 0.2344, 0.5725, 0.7866], ["La", 0.8946, 0.1087, 0.7472], ["N", 0.3975, 0.0515, 0.827], ["Ta", 0.7067, 0.5906, 0.8221], ["N", 0.0379, 0.6752, 0.6432], ["La", 0.7983, 0.3179, 0.6905], ["La", 0.533, 0.7702, 0.8751], ["O", 0.9839, 0.9909, 0.9588], ["Ta", 0.0246, 0.683, 0.8085], ["Ta", 0.5258, 0.462, 0.6924], ["O", 0.4696, 0.9402, 0.959], ["O", 0.5377, 0.4942, 0.6528], ["O", 0.2915, 0.6366, 0.9647], ["N", 0.3165, 0.1502, 0.6534], ["N", 0.7317, 0.8, 0.9048], ["O", 0.6171, 0.2761, 0.6551], ["O", 0.6783, 0.4609, 0.7105], ["N", 0.2607, 0.9864, 0.748], ["N", 0.2325, 0.7566, 0.7916], ["Ta", 0.9959, 0.9869, 0.8179], ["O", 0.5292, 0.0024, 0.6527], ["O", 0.2919, 0.9051, 0.679], ["O", 0.5215, 0.9811, 0.8632], ["O", 0.4665, 0.4845, 0.9605], ["O", 0.425, 0.681, 0.776], ["O", 0.8157, 0.5006, 0.811], ["O", 0.1539, 0.347, 0.9597], ["O", 0.5033, 0.2757, 0.7668], ["Ta", 0.8423, 0.0269, 0.67], ["N", 0.8407, 0.369, 0.916], ["O", 0.2597, 0.0495, 0.8838], ["O", 0.6722, 0.6836, 0.8546], ["O", 0.5114, 0.0142, 0.7826], ["O", 0.8556, 0.1849, 0.9614], ["N", 0.9569, 0.6762, 0.7689], ["O", 0.8075, 0.8293, 0.8049], ["O", 0.2524, 0.4464, 0.8119], ["O", 0.6393, 0.3607, 0.9614], ["O", 0.3344, 0.8396, 0.8998], ["La", 0.7244, 0.3584, 0.8698], ["O", 0.3389, 0.1716, 0.9572], ["Ta", 0.3593, 0.1902, 0.7398], ["Ta", 0.1494, 0.6174, 0.8771], ["Ta", 0.9059, 0.5563, 0.9307], ["N", 0.6924, 0.8609, 0.6559], ["O", 0.3421, 0.363, 0.9147], ["O", 0.9094, 0.7141, 0.8389], ["O", 0.5754, 0.4159, 0.8388], ["La", 0.3679, 0.3152, 0.8085], ["La", 0.1319, 0.1075, 0.9147], ["N", 0.1127, 0.9163, 0.8017], ["O", 0.4866, 0.5967, 0.7057], ["O", 0.1952, 0.3419, 0.653]]}, "structure_after_r2scan": {"lattice_angstrom": [[9.567, 5.524, 0.0], [-9.567, 5.524, 0.0], [0.0, 0.0, 45.748]], "sites_fractional": [["Ga", 0.0068, 0.5219, 0.614], ["Ga", 0.1572, 0.8195, 0.6134], ["Ga", 0.0024, 0.0029, 0.6123], ["Ga", 0.1722, 0.3404, 0.6112], ["Ga", 0.3313, 0.6674, 0.6156], ["Ga", 0.3295, 0.1634, 0.6112], ["Ga", 0.5094, 0.5004, 0.6137], ["Ga", 0.6723, 0.8334, 0.6161], ["Ga", 0.505, 0.9927, 0.6129], ["Ga", 0.6554, 0.3216, 0.6147], ["Ga", 0.8558, 0.6687, 0.6149], ["Ga", 0.8369, 0.174, 0.6104], ["N", 0.1754, 0.6681, 0.5963], ["N", 0.3322, 0.9921, 0.6007], ["N", 0.1666, 0.1707, 0.5978], ["N", 0.3433, 0.506, 0.6005], ["N", 0.5034, 0.8269, 0.6002], ["N", 0.498, 0.3304, 0.5986], ["N", 0.6803, 0.6691, 0.6018], ["N", 0.8351, 0.0036, 0.599], ["N", 0.6653, 0.1637, 0.5985], ["N", 0.8249, 0.4897, 0.6003], ["N", 0.0035, 0.8398, 0.5979], ["N", 0.0058, 0.3466, 0.6005], ["Ga", 0.1683, 0.6668, 0.5554], ["Ga", 0.3327, 0.9977, 0.5573], ["Ga", 0.1663, 0.1668, 0.5558], ["Ga", 0.3356, 0.5024, 0.5573], ["Ga", 0.5001, 0.8316, 0.5574], ["Ga", 0.5003, 0.3335, 0.5565], ["Ga", 0.6695, 0.6679, 0.558], ["Ga", 0.833, 0.9995, 0.5567], ["Ga", 0.6659, 0.1666, 0.5563], ["Ga", 0.8316, 0.4982, 0.5571], ["Ga", 0.0002, 0.8341, 0.556], ["Ga", 0.0013, 0.3364, 0.5569], ["N", 0.0, 0.5, 0.5426], ["N", 0.1667, 0.8333, 0.5426], ["N", 0.0, 0.0, 0.5426], ["N", 0.1667, 0.3333, 0.5426], ["N", 0.3333, 0.6667, 0.5426], ["N", 0.3333, 0.1667, 0.5426], ["N", 0.5, 0.5, 0.5426], ["N", 0.6667, 0.8333, 0.5426], ["N", 0.5, 0.0, 0.5426], ["N", 0.6667, 0.3333, 0.5426], ["N", 0.8333, 0.6667, 0.5426], ["N", 0.8333, 0.1667, 0.5426], ["Ga", 0.0, 0.5, 0.4998], ["Ga", 0.1667, 0.8333, 0.4998], ["Ga", 0.0, 0.0, 0.4998], ["Ga", 0.1667, 0.3333, 0.4998], ["Ga", 0.3333, 0.6667, 0.4998], ["Ga", 0.3333, 0.1667, 0.4998], ["Ga", 0.5, 0.5, 0.4998], ["Ga", 0.6667, 0.8333, 0.4998], ["Ga", 0.5, 0.0, 0.4998], ["Ga", 0.6667, 0.3333, 0.4998], ["Ga", 0.8333, 0.6667, 0.4998], ["Ga", 0.8333, 0.1667, 0.4998], ["N", 0.1667, 0.6667, 0.4858], ["N", 0.3333, 1.0, 0.4858], ["N", 0.1667, 0.1667, 0.4858], ["N", 0.3333, 0.5, 0.4858], ["N", 0.5, 0.8333, 0.4858], ["N", 0.5, 0.3333, 0.4858], ["N", 0.6667, 0.6667, 0.4858], ["N", 0.8333, 1.0, 0.4858], ["N", 0.6667, 0.1667, 0.4858], ["N", 0.8333, 0.5, 0.4858], ["N", 0.0, 0.8333, 0.4858], ["N", 1.0, 0.3333, 0.4858], ["Ga", 0.1667, 0.6667, 0.443], ["Ga", 0.3333, 1.0, 0.443], ["Ga", 0.1667, 0.1667, 0.443], ["Ga", 0.3333, 0.5, 0.443], ["Ga", 0.5, 0.8333, 0.443], ["Ga", 0.5, 0.3333, 0.443], ["Ga", 0.6667, 0.6667, 0.443], ["Ga", 0.8333, 1.0, 0.443], ["Ga", 0.6667, 0.1667, 0.443], ["Ga", 0.8333, 0.5, 0.443], ["Ga", 0.0, 0.8333, 0.443], ["Ga", 1.0, 0.3333, 0.443], ["N", 0.0, 0.5, 0.429], ["N", 0.1667, 0.8333, 0.429], ["N", 0.0, 0.0, 0.429], ["N", 0.1667, 0.3333, 0.429], ["N", 0.3333, 0.6667, 0.429], ["N", 0.3333, 0.1667, 0.429], ["N", 0.5, 0.5, 0.429], ["N", 0.6667, 0.8333, 0.429], ["N", 0.5, 0.0, 0.429], ["N", 0.6667, 0.3333, 0.429], ["N", 0.8333, 0.6667, 0.429], ["N", 0.8333, 0.1667, 0.429], ["Ga", 0.0, 0.5, 0.3862], ["Ga", 0.1667, 0.8333, 0.3862], ["Ga", 0.0, 0.0, 0.3862], ["Ga", 0.1667, 0.3333, 0.3862], ["Ga", 0.3333, 0.6667, 0.3862], ["Ga", 0.3333, 0.1667, 0.3862], ["Ga", 0.5, 0.5, 0.3862], ["Ga", 0.6667, 0.8333, 0.3862], ["Ga", 0.5, 0.0, 0.3862], ["Ga", 0.6667, 0.3333, 0.3862], ["Ga", 0.8333, 0.6667, 0.3862], ["Ga", 0.8333, 0.1667, 0.3862], ["N", 0.1667, 0.6667, 0.3722], ["N", 0.3333, 1.0, 0.3722], ["N", 0.1667, 0.1667, 0.3722], ["N", 0.3333, 0.5, 0.3722], ["N", 0.5, 0.8333, 0.3722], ["N", 0.5, 0.3333, 0.3722], ["N", 0.6667, 0.6667, 0.3722], ["N", 0.8333, 1.0, 0.3722], ["N", 0.6667, 0.1667, 0.3722], ["N", 0.8333, 0.5, 0.3722], ["N", 0.0, 0.8333, 0.3722], ["N", 1.0, 0.3333, 0.3722], ["H", 0.3333, 1.0, 0.3499], ["H", 0.1667, 0.1667, 0.3499], ["H", 0.3333, 0.5, 0.3499], ["H", 0.5, 0.8333, 0.3499], ["H", 0.6667, 0.6667, 0.3499], ["H", 0.6667, 0.1667, 0.3499], ["H", 0.8333, 0.5, 0.3499], ["H", 0.0, 0.8333, 0.3499], ["H", 1.0, 0.3333, 0.3499], ["Ga", 0.9983, 0.5003, 0.0006], ["Ga", 0.1645, 0.8329, 1.0], ["Ga", 0.9958, 0.9998, 0.9993], ["Ga", 0.1617, 0.3343, 0.9998], ["Ga", 0.3272, 0.6635, 0.0038], ["Ga", 0.3316, 0.1665, 0.9988], ["Ga", 0.4973, 0.5018, 0.0008], ["Ga", 0.6657, 0.8324, 0.0024], ["Ga", 0.4966, 0.995, 0.9993], ["Ga", 0.6634, 0.3351, 0.0004], ["Ga", 0.8306, 0.6618, 0.9974], ["Ga", 0.832, 0.1677, 0.0003], ["N", 0.1616, 0.6671, 0.0154], ["N", 0.3326, 0.0016, 0.0132], ["N", 0.1647, 0.1668, 0.0124], ["N", 0.3295, 0.497, 0.0149], ["N", 0.4977, 0.8311, 0.0149], ["N", 0.4943, 0.3324, 0.0142], ["N", 0.6664, 0.6634, 0.0143], ["N", 0.8328, 0.0025, 0.0147], ["N", 0.6617, 0.165, 0.0127], ["N", 0.8309, 0.4992, 0.014], ["N", 0.9969, 0.8324, 0.013], ["N", 0.9983, 0.3346, 0.0147], ["Ga", 0.1652, 0.6667, 0.0574], ["Ga", 0.3334, 0.0005, 0.0562], ["Ga", 0.1666, 0.1667, 0.056], ["Ga", 0.3329, 0.4989, 0.0573], ["Ga", 0.5002, 0.8337, 0.0573], ["Ga", 0.4989, 0.333, 0.0567], ["Ga", 0.6673, 0.6657, 0.0567], ["Ga", 0.8341, 0.001, 0.0569], ["Ga", 0.6659, 0.1664, 0.0562], ["Ga", 0.8332, 0.5007, 0.0565], ["Ga", 0.9991, 0.8327, 0.0559], ["Ga", 0.0001, 0.3338, 0.0569], ["N", 0.0, 0.5, 0.0708], ["N", 0.1667, 0.8333, 0.0708], ["N", 0.0, 0.0, 0.0708], ["N", 0.1667, 0.3333, 0.0708], ["N", 0.3333, 0.6667, 0.0708], ["N", 0.3333, 0.1667, 0.0708], ["N", 0.5, 0.5, 0.0708], ["N", 0.6667, 0.8333, 0.0708], ["N", 0.5, 0.0, 0.0708], ["N", 0.6667, 0.3333, 0.0708], ["N", 0.8333, 0.6667, 0.0708], ["N", 0.8333, 0.1667, 0.0708], ["Ga", 0.0, 0.5, 0.1135], ["Ga", 0.1667, 0.8333, 0.1135], ["Ga", 0.0, 0.0, 0.1135], ["Ga", 0.1667, 0.3333, 0.1135], ["Ga", 0.3333, 0.6667, 0.1135], ["Ga", 0.3333, 0.1667, 0.1135], ["Ga", 0.5, 0.5, 0.1135], ["Ga", 0.6667, 0.8333, 0.1135], ["Ga", 0.5, 0.0, 0.1135], ["Ga", 0.6667, 0.3333, 0.1135], ["Ga", 0.8333, 0.6667, 0.1135], ["Ga", 0.8333, 0.1667, 0.1135], ["N", 0.1667, 0.6667, 0.1275], ["N", 0.3333, 1.0, 0.1275], ["N", 0.1667, 0.1667, 0.1275], ["N", 0.3333, 0.5, 0.1275], ["N", 0.5, 0.8333, 0.1275], ["N", 0.5, 0.3333, 0.1275], ["N", 0.6667, 0.6667, 0.1275], ["N", 0.8333, 1.0, 0.1275], ["N", 0.6667, 0.1667, 0.1275], ["N", 0.8333, 0.5, 0.1275], ["N", 0.0, 0.8333, 0.1275], ["N", 1.0, 0.3333, 0.1275], ["Ga", 0.1667, 0.6667, 0.1703], ["Ga", 0.3333, 1.0, 0.1703], ["Ga", 0.1667, 0.1667, 0.1703], ["Ga", 0.3333, 0.5, 0.1703], ["Ga", 0.5, 0.8333, 0.1703], ["Ga", 0.5, 0.3333, 0.1703], ["Ga", 0.6667, 0.6667, 0.1703], ["Ga", 0.8333, 1.0, 0.1703], ["Ga", 0.6667, 0.1667, 0.1703], ["Ga", 0.8333, 0.5, 0.1703], ["Ga", 0.0, 0.8333, 0.1703], ["Ga", 1.0, 0.3333, 0.1703], ["N", 0.0, 0.5, 0.1843], ["N", 0.1667, 0.8333, 0.1843], ["N", 0.0, 0.0, 0.1843], ["N", 0.1667, 0.3333, 0.1843], ["N", 0.3333, 0.6667, 0.1843], ["N", 0.3333, 0.1667, 0.1843], ["N", 0.5, 0.5, 0.1843], ["N", 0.6667, 0.8333, 0.1843], ["N", 0.5, 0.0, 0.1843], ["N", 0.6667, 0.3333, 0.1843], ["N", 0.8333, 0.6667, 0.1843], ["N", 0.8333, 0.1667, 0.1843], ["Ga", 0.0, 0.5, 0.2271], ["Ga", 0.1667, 0.8333, 0.2271], ["Ga", 0.0, 0.0, 0.2271], ["Ga", 0.1667, 0.3333, 0.2271], ["Ga", 0.3333, 0.6667, 0.2271], ["Ga", 0.3333, 0.1667, 0.2271], ["Ga", 0.5, 0.5, 0.2271], ["Ga", 0.6667, 0.8333, 0.2271], ["Ga", 0.5, 0.0, 0.2271], ["Ga", 0.6667, 0.3333, 0.2271], ["Ga", 0.8333, 0.6667, 0.2271], ["Ga", 0.8333, 0.1667, 0.2271], ["N", 0.1667, 0.6667, 0.2411], ["N", 0.3333, 1.0, 0.2411], ["N", 0.1667, 0.1667, 0.2411], ["N", 0.3333, 0.5, 0.2411], ["N", 0.5, 0.8333, 0.2411], ["N", 0.5, 0.3333, 0.2411], ["N", 0.6667, 0.6667, 0.2411], ["N", 0.8333, 1.0, 0.2411], ["N", 0.6667, 0.1667, 0.2411], ["N", 0.8333, 0.5, 0.2411], ["N", 0.0, 0.8333, 0.2411], ["N", 1.0, 0.3333, 0.2411], ["H", 0.3333, 1.0, 0.2634], ["H", 0.1667, 0.1667, 0.2634], ["H", 0.3333, 0.5, 0.2634], ["H", 0.5, 0.8333, 0.2634], ["H", 0.6667, 0.6667, 0.2634], ["H", 0.6667, 0.1667, 0.2634], ["H", 0.8333, 0.5, 0.2634], ["H", 0.0, 0.8333, 0.2634], ["H", 1.0, 0.3333, 0.2634], ["O", 0.3048, 0.612, 0.8626], ["Ta", 0.1399, 0.7005, 0.6799], ["Ta", 0.5841, 0.7543, 0.7817], ["O", 0.9847, 0.8726, 0.9083], ["Ta", 0.2844, 0.9302, 0.784], ["O", 0.8444, 0.1816, 0.6512], ["O", 0.2269, 0.2196, 0.7618], ["O", 0.4116, 0.6879, 0.9183], ["N", 0.0101, 0.0233, 0.6538], ["Ta", 0.8498, 0.784, 0.8774], ["N", 0.5615, 0.5634, 0.7889], ["O", 0.5664, 0.8597, 0.8156], ["O", 0.4836, 0.1403, 0.7088], ["O", 0.9871, 0.4975, 0.9603], ["Ta", 0.3105, 0.9463, 0.8633], ["Ta", 0.8271, 0.8248, 0.9409], ["O", 0.6501, 0.8518, 0.7478], ["Ta", 0.4299, 0.0878, 0.6706], ["O", 0.9911, 0.4497, 0.8581], ["O", 0.0239, 0.4944, 0.6861], ["N", 0.3394, 0.2939, 0.7038], ["La", 0.7346, 0.3993, 0.7654], ["O", 0.9795, 0.1894, 0.9072], ["Ta", 0.0298, 0.8296, 0.7443], ["O", 0.7491, 0.045, 0.7036], ["O", 0.5515, 0.3108, 0.9034], ["O", 0.6907, 0.83, 0.9635], ["O", 0.0405, 0.1813, 0.701], ["O", 0.9397, 0.9216, 0.7355], ["La", 0.9913, 0.2741, 0.8277], ["O", 0.1194, 0.1424, 0.8264], ["Ta", 0.5547, 0.0301, 0.8168], ["O", 0.2873, 0.6666, 0.6549], ["O", 0.9015, 0.9552, 0.8556], ["O", 0.8085, 0.2795, 0.7396], ["O", 0.1897, 0.8288, 0.9602], ["La", 0.5161, 0.8256, 0.6972], ["O", 0.8391, 0.6007, 0.8902], ["O", 0.1055, 0.6686, 0.9133], ["N", 0.159, 0.7642, 0.8535], ["O", 0.7193, 0.2037, 0.8208], ["Ta", 0.491, 0.3399, 0.9382], ["La", 0.2123, 0.466, 0.7028], ["N", 0.8376, 0.6628, 0.955], ["Ta", 0.324, 0.8071, 0.9395], ["O", 0.9022, 0.0764, 0.7958], ["Ta", 0.1714, 0.1812, 0.6714], ["Ta", 0.3112, 0.5044, 0.9343], ["O", 0.272, 0.6966, 0.7091], ["O", 0.1522, 0.4676, 0.9116], ["O", 0.1203, 0.427, 0.7494], ["O", 0.0374, 0.7418, 0.7092], ["Ta", 0.9659, 0.3144, 0.9321], ["O", 0.0096, 0.4897, 0.7986], ["Ta", 0.1938, 0.5442, 0.7809], ["La", 0.8953, 0.1136, 0.7454], ["N", 0.3715, 0.0307, 0.8225], ["Ta", 0.6904, 0.6002, 0.8201], ["N", 0.0218, 0.6743, 0.6421], ["La", 0.7863, 0.3126, 0.6911], ["La", 0.534, 0.7848, 0.8736], ["O", 0.9872, 0.9931, 0.9586], ["Ta", 0.9992, 0.6736, 0.8034], ["Ta", 0.5209, 0.4557, 0.693], ["O", 0.4727, 0.9456, 0.9597], ["O", 0.5399, 0.4896, 0.6533], ["O", 0.2964, 0.6413, 0.964], ["N", 0.3172, 0.1558, 0.6522], ["N", 0.7229, 0.7916, 0.9048], ["O", 0.6121, 0.2685, 0.6544], ["O", 0.6656, 0.447, 0.7127], ["N", 0.2397, 0.9788, 0.7445], ["N", 0.1982, 0.7342, 0.7863], ["Ta", 0.9658, 0.9602, 0.8154], ["O", 0.5173, 0.9922, 0.6537], ["O", 0.2683, 0.904, 0.6756], ["O", 0.5187, 0.9905, 0.8591], ["O", 0.4695, 0.4928, 0.9599], ["O", 0.3881, 0.6604, 0.7718], ["O", 0.8048, 0.508, 0.816], ["O", 0.1537, 0.3516, 0.959], ["O", 0.4817, 0.2574, 0.7681], ["Ta", 0.8427, 0.0289, 0.6702], ["N", 0.8528, 0.382, 0.9131], ["O", 0.2486, 0.0577, 0.8789], ["O", 0.661, 0.6819, 0.8544], ["O", 0.4861, 0.993, 0.7773], ["O", 0.8514, 0.1919, 0.9611], ["N", 0.9085, 0.6552, 0.7675], ["O", 0.7695, 0.8076, 0.8008], ["O", 0.2142, 0.4276, 0.8084], ["O", 0.639, 0.3595, 0.9615], ["O", 0.3549, 0.884, 0.9014], ["La", 0.7224, 0.3689, 0.866], ["O", 0.3413, 0.1791, 0.9563], ["Ta", 0.3423, 0.1826, 0.7395], ["Ta", 0.1431, 0.6052, 0.8746], ["Ta", 0.9179, 0.567, 0.928], ["N", 0.6899, 0.8626, 0.6571], ["O", 0.3453, 0.3714, 0.9145], ["O", 0.9093, 0.749, 0.8337], ["O", 0.5629, 0.4176, 0.8375], ["La", 0.3549, 0.3119, 0.8078], ["La", 0.1421, 0.1154, 0.916], ["N", 0.0857, 0.8975, 0.7936], ["O", 0.4802, 0.5926, 0.7049], ["O", 0.1902, 0.3378, 0.6522]]}, "definitions": "The barrier for holes is the channel's valence edge less the insulator's, and that for electrons is the insulator's conduction edge less the channel's. By our own rule, the glass's valence edge passes over one filled level for every 20 anions, which in oxides usually puts it 0.2 to 0.7 eV under the highest, and with nitrogen can put it further. Its conduction edge passes over up to as many empty levels that are spread over fewer than ten atoms.", "run_times": ["r²SCAN and HSE06 on the channel's crystal (4 atoms): 11 s on 16 vCPUs (Intel Xeon).", "melt, quench and vibrations of the glass with PET-MAD, 6 runs (99 atoms): 1,516 to 1,708 s each on 4 vCPUs (AMD EPYC).", "r²SCAN relaxation of the glass in the DFT code, 6 runs (99 atoms): 224 to 492 s each on 16 vCPUs (AMD EPYC, Intel Xeon).", "levels of the glass in the DFT code, once with HSE06 and twice with dielectric-dependent PBE0, 6 runs (99 atoms): 242 to 679 s each on 16 vCPUs (AMD EPYC, Intel Xeon).", "melt and quench of the insulator on the channel with PET-MAD, 10 runs (275 atoms): 923 to 1,655 s each on 16 vCPUs (AMD EPYC, Intel Xeon).", "r²SCAN relaxation of the stack in the DFT code, 10 runs (365 atoms): 432 to 1,088 s each on 16 vCPUs (Intel Xeon)."]}